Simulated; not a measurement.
{"formula": "AgGaO2", "space_group": "R-3m", "property": "core-level binding energy in X-ray photoemission", "of": {"line": "Ag 3d5/2"}, "method": {"name": "HSE06 without the valence electrons' spin–orbit coupling, with a core electron taken out of one atom in a supercell of 64 atoms, and the valence electrons relaxed (ΔSCF)", "program": "dft", "known_error": "In our tests without moments, this calculation in HSE06 put 15 measured lines of elements past Ti too low by 0.4 to 2.8 eV, so only differences between one element's crystals should be set against measurements."}, "notes": ["The hole leaves the supercell charged. The DFT code adds 0.40 eV for its periodic images, with the electrons' permittivity of 5.3 to 5.7 that it gives in r²SCAN.", "Counted from the valence band's top, an energy tells as much of that top as of the atom's charge, and a spectrum that is counted from the Fermi level would lie higher.", "The energies are the calculation's own, with no measured line to set their scale. In the supercell, the DFT code's search for a lower state of the electrons was off. Satellites, vibrations and surfaces are left out.", "The remaining notes are on the crystal's structure and ground state.", "r²SCAN puts Cu's and Ag's filled d levels too high, so such a compound's gap is typically 0.8 to 1.5 eV too narrow, and can close."], "values": {"binding_energy_from_the_valence_band_top_eV": 365.02, "counted_from": "the valence band's top"}, "structure": {"cell": {"a": 2.984, "c": 18.626}, "sites": [["Ag", "3a", 0, 0, 0], ["Ga", "3b", 0, 0, 0.5], ["O", "6c", 0, 0, 0.1128]], "relaxed_in": "r²SCAN", "starting_structure": "a calculated one from the Open Quantum Materials Database"}, "ground_state": {"method": "r²SCAN", "program": "dft", "energy_above_hull_meV_per_atom": 0, "magnetic_order": "none"}, "notes_on_the_results": {"notes": ["The same calculation in plain r²SCAN gives 367.79 eV. Part of that difference is the core's own, and alike in all of the element's crystals."]}, "run_times": {"this_property": ["HSE06 single point (4 atoms, 432 k-points): 24 s on 16 vCPUs (AMD EPYC).", "r²SCAN DFPT permittivity and Born charges with their ground state (4 atoms, 722 k-points, 5,776-point k-mesh for the field's response in a reduced basis): 4.7 min on 16 vCPUs (AMD EPYC).", "pydefect, image-charge correction: 2 s on 4 vCPUs (AMD EPYC).", "HSE06 ΔSCF core-level binding energy from a ground state and a spin-polarised core-hole run (64 atoms, 3×3×3 k-mesh): 20 min on 32 vCPUs (AMD EPYC).", "r²SCAN single point (4 atoms, 432 k-points): 4 s on 4 vCPUs (Intel Xeon).", "r²SCAN ΔSCF core-level binding energy from a ground state and a spin-polarised core-hole run (64 atoms, 3×3×3 k-mesh): 57 s on 16 vCPUs (AMD EPYC).", "Together these used 12 vCPU-hours."]}}